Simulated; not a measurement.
{"formula": "Ag2Nb4O11", "space_group": "Cc", "property": "lattice thermal conductivity", "of": {"temperature_K": 300}, "method": {"name": "the phonons' Boltzmann equation with three-phonon, four-phonon and isotope scattering, and wave-like tunnelling between branches, on forces from r²SCAN", "program": "The DFT code, phono3py 4.13 and FourPhonon 1.3, with our own scripts for the force constants", "known_error": "In our test of r²SCAN near 300 K on 7 crystals with such strongly damped phonons, it was typically a factor of 1.4 from the measured value, and mostly too low."}, "notes": ["The conductivity is a mean over directions, for the perfect lattice as it is at 0 K, whether or not that survives to this temperature.", "The force constants were fitted to the forces in 142 randomly displaced supercells, with Born charges found by perturbation theory with r²SCAN.", "The strongest bonds set the cubic forces' share, which says little of a loosely held atom.", "The carriers' medians are weighted by the heat that each mode carries, and that of the free path needn't be the product of the other two. These medians follow whichever modes still carry the heat, so more scattering can raise them.", "Branches are counted from the lowest at each wavevector.", "The phonons' mesh has 126 wavevectors, and a listed mode's share of the heat is that of all its equivalent wavevectors together. The modes nearest Γ also stand for the longer waves that the mesh misses, so their shares, and those of the lowest frequencies, depend on the mesh.", "Tunnelling between branches is in the conductivity, and is left out of the shares of the heat and of the medians.", "An element's sites are numbered in the order in which the structure lists them.", "Wavevectors q are in the reciprocal axes of the conventional cell.", "The remaining notes are on the crystal's structure and ground state.", "r²SCAN puts Cu's and Ag's filled d levels too high, so such a compound's gap is typically 0.8 to 1.5 eV too narrow, and can close."], "caution": "Some of these results are doubtful; see the notes after them.", "structure": {"cell": {"a": 11.048, "b": 6.106, "c": 12.822, "beta": 105.65}, "sites": [["Ag", "4a", 0, 0.2367, 0], ["Ag", "4a", 0.1588, 0.261, 0.4807], ["Nb", "4a", 0.0746, 0.3765, 0.7466], ["Nb", "4a", 0.2464, 0.0732, 0.2343], ["Nb", "4a", 0.3349, 0.2384, 0.9938], ["Nb", "4a", 0.3915, 0.4244, 0.7357], ["O", "4a", -0.0094, 0.3656, 0.5728], ["O", "4a", 0.0692, 0.019, 0.7362], ["O", "4a", 0.1474, 0.3645, 0.8943], ["O", "4a", 0.1831, 0.3617, 0.231], ["O", "4a", 0.2315, 0.087, 0.0744], ["O", "4a", 0.2259, 0.2558, 0.7044], ["O", "4a", 0.3022, 0.0071, 0.3871], ["O", "4a", 0.3385, 0.4896, 0.5774], ["O", "4a", 0.4087, 0.2452, 0.2587], ["O", "4a", 0.3999, 0.4142, 0.8885], ["O", "4a", 0.4534, 0.1353, 0.7358]], "relaxed_in": "r²SCAN", "starting_structure": "a measured one from the Crystallography Open Database"}, "values": {"conductivity_W_per_m_K": 1.4, "conductivity_by_axis_W_per_m_K": {"a": 1.2, "b": 1.5, "c": 1.7}, "isotopically_pure_conductivity_W_per_m_K": 1.4, "conductivity_in_100_nm_grains_W_per_m_K": 1.4, "conductivity_by_axis_within_one_100_nm_grain_W_per_m_K": {"a": 1.2, "b": 1.5, "c": 1.6}, "frequency_below_which_heat_is_carried_in_100_nm_grains_cm-1": {"50%": 102, "90%": 385}, "percent_of_heat_by_the_lowest_three_branches_in_100_nm_grains": 25, "lattice_thermal_diffusivity_mm2_per_s": 0.54, "isochoric_heat_capacity_MJ_per_m3_K": 2.64, "heat_carriers": {"median_free_path_nm": 1.2, "median_speed_km_per_s": 1.8, "median_lifetime_ps": 0.57, "percent_of_heat_capacity_that_carries_half_the_heat": 4.1}, "frequency_below_which_heat_is_carried_cm-1": {"50%": 99, "90%": 370}, "percent_of_heat_by_frequency_cm-1": {"0 to 100": 51, "100 to 200": 24, "200 to 300": 10, "300 to 400": 6, "400 to 500": 2, "500 to 600": 3, "over 600": 4}, "percent_of_heat_by_branch": {"1": 14, "2": 13, "3": 2, "4": 1, "5": 1, "6": 0, "7 to 102": 70}, "modes_that_carry_the_most_heat": [{"branch": 2, "at": "q = (0, 1/7, 0)", "equivalent_wavevectors": 2, "frequency_cm-1": 24, "speed_km_per_s": 2.8, "lifetime_ps": 7.1, "percent_of_heat": 2.9}, {"branch": 2, "at": "q = (0, 0, 1/3)", "equivalent_wavevectors": 2, "frequency_cm-1": 26, "speed_km_per_s": 2.5, "lifetime_ps": 5.9, "percent_of_heat": 2.5}, {"branch": 2, "at": "q = (1/3, 0, 0)", "equivalent_wavevectors": 2, "frequency_cm-1": 25, "speed_km_per_s": 2.0, "lifetime_ps": 7.9, "percent_of_heat": 2.2}, {"branch": 1, "at": "q = (0, 1/7, 0)", "equivalent_wavevectors": 2, "frequency_cm-1": 17, "speed_km_per_s": 2.0, "lifetime_ps": 11, "percent_of_heat": 2.2}, {"branch": 1, "at": "q = (0, 1/7, 1/3)", "equivalent_wavevectors": 4, "frequency_cm-1": 27, "speed_km_per_s": 2.0, "lifetime_ps": 4.6, "percent_of_heat": 2.0}, {"branch": 1, "at": "q = (1/3, 0, 0)", "equivalent_wavevectors": 2, "frequency_cm-1": 25, "speed_km_per_s": 2.4, "lifetime_ps": 5.0, "percent_of_heat": 1.9}, {"branch": 1, "at": "q = (1/3, 0, −1/3)", "equivalent_wavevectors": 2, "frequency_cm-1": 31, "speed_km_per_s": 2.4, "lifetime_ps": 4.6, "percent_of_heat": 1.9}, {"branch": 1, "at": "q = (0, 0, 1/3)", "equivalent_wavevectors": 2, "frequency_cm-1": 22, "speed_km_per_s": 2.2, "lifetime_ps": 5.4, "percent_of_heat": 1.8}], "heat_capacity_weighted_anharmonic_linewidth_percent_of_frequency": 6.3, "cubic_forces_at_classical_thermal_displacements_percent_of_harmonic": 14, "four_phonon_percent_of_heat_carrying_phonons_scattering": 15, "tunnelling_percent_of_conductivity": 67}, "ground_state": {"method": "r²SCAN", "program": "dft", "energy_above_hull_meV_per_atom": 4, "magnetic_order": "none"}, "notes_on_the_results": {"notes": ["The conductivity would be 7% higher without four-phonon scattering, and unchanged in the relaxation-time approximation.", "Our own correction for the longest sound waves, which phono3py's mesh samples poorly, gives 3% of the conductivity.", "The grains' walls are taken to scatter every phonon. The conductivity in grains includes 0.97 W/(m K) of tunnelling, which was calculated again with the walls' scattering added to the modes' widths. The values by axis within one grain include tunnelling.", "Tunnelling isn't calculated again for the mean values without four-phonon scattering and with one isotope of each element, but is held at 0.97 W/(m K).", "By the fitted force constants, the lowest optical mode at Γ is 40 cm⁻¹, moving the atoms mostly along a, with 68% of its kinetic energy on Ag (48% on Ag2 and 20% on Ag1) and 25% on Nb (11% on Nb3); and the lowest mode of the waves that double the cell, at q = (0, 0, 1/2), is 31 cm⁻¹, moving the atoms mostly along a, with 51% of its kinetic energy on Ag (26% on Ag1 and 25% on Ag2), 34% on Nb and 14% on O. Under 40 cm⁻¹ the fit can be off by tens of cm⁻¹, and can hide a weak instability. A mode can be low because its atoms are heavy, so these shares needn't show which atom is held most loosely.", "At 300 K its phonons are strongly damped. Heat then also shifts their frequencies, which is left out, and can change the value by a third or more.", "A separate calculation of its harmonic spectrum, by frozen waves, found no imaginary mode at its own wavevectors."]}, "run_times": {"this_property": ["Drawing of randomly displaced supercells: 7 s on 4 vCPUs (AMD EPYC).", "r²SCAN single point, 146 runs: from 5 s (102 atoms, 2 k-points) to 79 s (170 atoms, 6 k-points) on 16 vCPUs, summing to 51 min.", "r²SCAN DFPT permittivity and Born charges with their ground state (34 atoms, 48 k-points, further k-points of its own for the field's response): 84 s on 16 vCPUs (Intel Xeon).", "phono3py and FourPhonon, phonon Boltzmann transport with three-phonon scattering and randomly sampled four-phonon processes, after a fit of force constants to given forces (34 atoms, 126 three-phonon q-points): 29 min on 32 vCPUs (Intel Xeon).", "Together these used 29 vCPU-hours."]}}